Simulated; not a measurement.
{"formula": "Ta3NbV8", "space_group": "P3m1", "property": "Bader charges", "method": {"name": "r²SCAN, with Bader's analysis of the density", "program": "our DFT code", "known_error": "In our tests on over 100 crystals, our DFT code's and VASP's mean charges of an element differed by 0.01 e in the median, and by about 0.3 e at most, in perchlorates, where our DFT code's match a calculation with all the electrons."}, "notes": ["Sites are numbered by element in the order of the structure's list, and are given only where an element's atoms differ by 0.05 e or more.", "A Bader charge is not an oxidation state: in a salt it's usually smaller, and in an alloy it also counts how the atoms share the space.", "Our own script averages the atoms' charges, and gives any maximum of the density on a bond between two like atoms of a non-metal or metalloid to those atoms.", "Electrons between the atoms, as in an electride, count as an atom's unless the density has a maximum there.", "The values leave out spin–orbit coupling."], "values": {"mean_charges_e": {"Ta": 0.19, "Nb": 0.45, "V": -0.13}, "charges_of_unlike_sites_e": {"Ta1": 0.15, "Ta2": 0.22, "Ta3": 0.2, "V1": -0.16, "V2": -0.22, "V3": -0.09, "V4": -0.12}, "mean_basin_volumes_Å3": {"Ta": 18.2, "Nb": 16.7, "V": 13.5}}, "structure": {"cell": {"a": 5.071, "c": 8.056}, "sites": [["Ta", "1a", 0, 0, 0], ["Ta", "1a", 0, 0, 0.3752], ["Ta", "1b", "1/3", "2/3", 0.4984], ["Nb", "1b", "1/3", "2/3", 0.8758], ["V", "1c", "2/3", "1/3", 0.437], ["V", "1c", "2/3", "1/3", 0.9371], ["V", "3d", 0.4971, 0.5029, 0.1877], ["V", "3d", 0.8364, 0.1636, 0.6866]], "relaxed_in": "r²SCAN", "starting_structure": "a calculated one from the Open Quantum Materials Database"}, "ground_state": {"method": "r²SCAN", "program": "our DFT code", "energy_above_hull_meV_per_atom": 0, "magnetic_order": "none"}, "run_times": {"this_property": ["Our DFT code, r²SCAN single point with Bader charges (12 atoms, 600 k-points): 93 s on 4 vCPUs (AMD EPYC)."]}}